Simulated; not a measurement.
{"material": "amorphous Hf₈₂Si₁₃Y₅ oxide", "nominal_atomic_percent": {"Hf": 27.56, "O": 66.39, "Si": 4.37, "Y": 1.68}, "how_its_cells_were_made": "The learned potential PET-MAD-S 1.6 cooled 6 melts of about 100 atoms (starting temperature 4100 to 4500 K) at 91 to 98 K/ps, with its pressure corrected to DFT's, to 45% of their starting temperature, and then to 300 K in a few ps. VASP, in r²SCAN+rVV10 without spin, then relaxed each glass's atoms and volume at 0 K. Springs kept the hot anions from pairing. So fast a quench leaves more disorder than a real glass has, and the composition may really crystallise or unmix.", "cell": "Number 6 of 6. One cell's values scatter about the glass's.", "atoms_in_the_cell": {"Hf": 27, "O": 65, "Si": 4, "Y": 2}, "structure": {"method": "A learned potential's quench, last relaxed in r²SCAN+rVV10 by our DFT code.", "cubic_cell_side_angstrom": 10.808, "positions_angstrom": {"Hf": [[0.02, 3.72, 8.79], [2.33, 10.23, 2.78], [3.88, 3.3, 2.44], [6.54, 6.74, 4.76], [0.13, 9.84, 9.2], [3.18, 8.82, 9.95], [9.94, 10.34, 1.35], [10.29, 7.96, 3.87], [9.65, 2.51, 3.77], [0.61, 5.01, 1.65], [4.85, 0.76, 4.92], [6.4, 4.11, 0.16], [4.25, 6.65, 6.78], [6.77, 1.29, 2.33], [7.66, 5.09, 7.66], [6.78, 3.55, 4.98], [5.39, 1.16, 10.11], [2.67, 9.77, 6.42], [5.84, 9.44, 7.86], [10.39, 5.27, 5.47], [2.29, 3.55, 5.75], [3.51, 3.69, 8.91], [10.49, 6.98, 10.1], [7.93, 1.2, 7.15], [8.07, 6.86, 2.0], [8.93, 8.36, 6.88], [1.75, 1.69, 0.67]], "O": [[1.58, 5.46, 5.89], [10.04, 6.49, 1.24], [3.25, 1.84, 10.1], [4.46, 6.54, 4.77], [3.24, 5.27, 9.98], [7.71, 2.74, 3.35], [3.71, 4.62, 7.18], [6.43, 7.71, 2.94], [2.43, 6.15, 1.7], [1.68, 3.16, 7.97], [5.81, 10.66, 3.25], [9.85, 4.81, 7.48], [0.62, 0.49, 2.4], [7.31, 8.16, 8.61], [9.99, 8.82, 10.75], [1.1, 10.78, 5.62], [3.4, 10.14, 4.41], [8.79, 0.85, 2.3], [4.22, 8.0, 8.37], [1.07, 10.67, 10.81], [5.4, 3.16, 9.33], [5.51, 2.49, 1.11], [6.46, 0.12, 0.67], [5.79, 7.95, 6.38], [9.99, 10.62, 7.49], [7.63, 5.15, 1.17], [8.84, 4.05, 4.95], [7.87, 2.63, 10.73], [4.54, 10.48, 6.71], [1.34, 8.54, 3.3], [7.57, 9.94, 6.78], [10.23, 8.12, 8.33], [0.35, 5.93, 3.55], [10.71, 2.45, 10.56], [0.44, 3.26, 5.04], [10.46, 7.31, 5.77], [2.15, 3.59, 1.22], [7.51, 3.24, 7.05], [4.3, 7.41, 0.28], [9.18, 8.82, 2.41], [9.65, 9.5, 5.15], [3.42, 1.92, 5.69], [4.71, 4.9, 1.24], [2.01, 9.88, 8.35], [5.25, 2.45, 3.73], [8.68, 6.18, 9.42], [6.41, 5.04, 3.79], [10.46, 3.46, 2.29], [2.99, 4.23, 3.93], [6.1, 5.23, 6.38], [9.44, 1.25, 5.49], [1.47, 7.87, 9.97], [0.43, 5.05, 10.23], [2.71, 7.87, 6.09], [7.13, 7.76, 0.35], [3.38, 9.58, 1.24], [8.63, 6.72, 3.92], [6.36, 5.68, 9.39], [8.12, 6.6, 6.42], [6.6, 0.7, 8.57], [9.28, 0.29, 10.29], [3.07, 1.4, 2.22], [6.59, 1.44, 5.66], [9.31, 2.27, 8.56], [4.74, 10.13, 9.63]], "Si": [[9.18, 1.89, 10.16], [7.3, 7.01, 9.75], [10.34, 10.78, 5.88], [3.63, 5.98, 0.6]], "Y": [[2.46, 6.58, 4.1], [5.57, 9.08, 1.51]]}}, "density": {"method": "The volume that VASP's r²SCAN+rVV10 gave after the learned potential's quench.", "known_error": "It was 4% from the measured density (root mean square) in 45 oxide glasses and dense films.", "g_per_cm3": 8.09}, "thermal_conductivity": {"method": "Calculated by the harmonic theory of Allen and Feldman, in r²SCAN+rVV10 without spin, by our plane-wave PAW DFT code. That relaxed the cell's atoms again at its volume, to 0.003 eV/Å, and found its force constants by perturbation theory, at 500 eV and Γ. They were interpolated to 4×4×4 wavevectors, with the long-ranged forces of the Born charges. A mode's diffusivity sums its couplings to the others by the heat flux, and we gave that sum's delta function a Gaussian's standard deviation of 1.1 meV, which is four spacings of the lower half of the modes. The modes have Bose–Einstein statistics, and the structure is frozen at every temperature. Anharmonicity, the long free paths of sound waves, any electrons' heat and a film's interfaces are left out.", "known_error": "It usually reads low, and it failed its check on films. For about 55 bulk oxide glasses at room temperature, it gave a median 0.8 of the measured value, and 0.65 to 1.1 for eight in ten. About a quarter of those were measured as diffusivities, which we multiplied by our own heat capacities. For 19 oxide and nitride films the median was 0.8 too, but that range was 0.5 to 1.6, and it predicted the changes between one laboratory's films no better than assuming none. In–Zn and In–Ga–Zn oxides read 0.45 to 0.75, and no oxide of Hf or Zr could be checked. Other temperatures are nearly unchecked, and the cold values can be much lower still, as Si₃N₄'s was at 100 K.", "at_300_k_w_per_m_k": 0.762, "along_x_y_and_z_at_300_k_w_per_m_k": [0.754, 0.795, 0.738], "by_temperature_w_per_m_k": {"100 K": 0.39, "150 K": 0.527, "200 K": 0.63, "250 K": 0.707, "300 K": 0.762, "400 K": 0.834, "500 K": 0.874, "600 K": 0.899}}, "dielectric_response": {"method": "Perturbation theory in r²SCAN+rVV10 by our DFT code, on a shifted 2×2×2 mesh, with the ions' part from the harmonic modes at Γ. One soft mode can dominate that part in a cell.", "known_error": "These weren't themselves checked against measurements. In 356 oxide cells both constants were a median 2% above those of a method in VASP, whose static constant erred by about 25% against measured oxides. That one was 1.6 to 1.8 times too high for five of nine films with much La or Zr, and only 0.4 to 0.6 of the four highest measured constants, those of Nb₂O₅, SrTa₂O₆, LaLuO₃ and a bismuth borate.", "electronic_dielectric_constant": 3.99, "static_dielectric_constant": 17.2, "mean_born_charges_e": {"Hf": 4.92, "O": -2.38, "Si": 3.48, "Y": 3.94}}, "run_times": ["r²SCAN+rVV10 relaxation, perturbation theory with a field and Allen–Feldman sums in our DFT code (98 atoms): 929 s on 16 vCPUs (AMD EPYC)."]}